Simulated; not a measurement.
{"material": "amorphous Si₈₁H₇N₇C₅ at 2.258 g/cm³", "nominal_atomic_percent": {"C": 5.0, "H": 7.0, "N": 7.0, "Si": 81.0}, "how_its_cells_were_made": "Learned potentials (NEPs) cooled 6 melts of about 105 atoms (starting temperature 2300 to 2800 K) at 5.2 to 24 K/ps, at the stated density. Of several coolings of each, the amorphous one of lowest energy was annealed by the learned potential PET-MAD. The amorphous ones were 3 from NEP89 and 3 from the NEP fitted to PBEsol. VASP, in r²SCAN+rVV10 without spin, then relaxed each glass's atoms at 0 K. Springs hindered gas molecules from forming while it was hot. The density is an input. So fast a quench leaves far more dangling bonds than a real film has, and the composition may really crystallise or unmix.", "cell": "Number 2 of 6. One cell's values scatter about the glass's.", "atoms_in_the_cell": {"C": 5, "H": 8, "N": 8, "Si": 87}, "structure": {"method": "A learned potential's quench, last relaxed in r²SCAN+rVV10 by our DFT code.", "cubic_cell_side_angstrom": 12.449, "positions_angstrom": {"C": [[7.08, 10.12, 2.7], [6.81, 5.5, 2.32], [5.72, 3.08, 0.56], [2.58, 10.4, 11.8], [3.85, 0.79, 12.06]], "H": [[0.92, 2.93, 10.66], [3.79, 9.99, 9.28], [3.77, 8.85, 7.34], [6.44, 11.99, 8.74], [8.46, 7.36, 10.14], [10.14, 10.28, 1.53], [8.01, 6.66, 12.21], [10.88, 4.83, 6.65]], "N": [[7.51, 3.66, 10.82], [7.94, 11.11, 0.13], [5.19, 10.53, 0.34], [6.48, 0.61, 11.19], [10.19, 3.51, 11.75], [6.14, 0.32, 1.54], [8.7, 1.37, 0.01], [5.01, 3.28, 6.11]], "Si": [[11.69, 6.2, 2.13], [9.84, 0.97, 7.08], [2.21, 3.84, 1.14], [11.38, 1.93, 8.65], [2.42, 4.2, 8.86], [5.64, 12.03, 10.01], [1.48, 3.53, 5.51], [11.73, 5.73, 10.3], [6.11, 4.42, 5.44], [1.89, 5.87, 5.14], [8.07, 0.07, 11.55], [0.11, 11.42, 5.76], [4.37, 7.96, 2.78], [5.45, 2.19, 7.45], [5.57, 6.62, 6.5], [2.5, 10.08, 10.02], [6.03, 7.0, 1.36], [7.32, 7.63, 9.21], [10.52, 3.76, 10.02], [4.42, 3.01, 9.48], [5.04, 6.17, 11.79], [12.24, 0.2, 10.04], [10.42, 4.48, 5.26], [0.49, 1.78, 11.54], [5.59, 1.24, 0.13], [5.35, 4.83, 3.32], [1.03, 2.59, 7.63], [12.42, 6.86, 8.32], [5.81, 3.94, 11.28], [0.01, 3.94, 2.12], [5.84, 0.86, 3.17], [5.64, 9.61, 3.85], [0.16, 9.64, 4.05], [2.32, 1.54, 0.42], [10.12, 6.39, 3.89], [5.14, 7.85, 10.1], [8.87, 7.85, 0.04], [7.87, 11.19, 4.08], [4.18, 0.43, 6.45], [10.65, 8.54, 4.84], [2.41, 12.37, 2.15], [11.33, 2.74, 0.43], [2.76, 5.85, 0.09], [0.92, 7.34, 3.43], [4.07, 6.37, 4.48], [11.05, 0.82, 4.96], [3.69, 0.83, 10.17], [8.55, 3.11, 12.14], [7.64, 2.36, 3.54], [1.85, 0.3, 6.97], [7.95, 9.74, 11.43], [3.72, 1.62, 3.19], [7.88, 2.25, 7.49], [11.07, 7.01, 12.3], [0.5, 10.94, 2.11], [9.08, 11.1, 9.91], [1.85, 12.12, 9.18], [9.25, 0.62, 3.42], [11.01, 8.26, 7.14], [11.14, 10.84, 11.02], [6.58, 11.13, 1.21], [12.26, 8.81, 11.49], [4.32, 3.39, 1.87], [5.61, 9.91, 11.17], [1.62, 5.82, 10.54], [2.38, 7.67, 1.62], [2.1, 6.13, 7.49], [5.61, 11.7, 4.86], [3.97, 7.52, 8.0], [7.5, 5.75, 7.87], [7.78, 8.48, 2.0], [3.63, 2.46, 5.34], [3.67, 11.45, 0.31], [1.46, 9.53, 0.47], [7.88, 6.66, 3.43], [8.24, 3.52, 5.53], [12.02, 2.95, 4.29], [9.62, 11.13, 7.6], [7.29, 3.78, 1.58], [11.8, 10.39, 7.77], [6.95, 8.0, 5.2], [9.96, 0.96, 1.19], [8.8, 9.74, 5.68], [1.24, 8.09, 9.81], [8.25, 3.86, 9.21], [10.96, 11.34, 0.87], [8.64, 7.79, 7.29]]}}, "density": {"method": "It's an input.", "g_per_cm3": 2.26}, "pressure": {"method": "The static pressure at that density, in r²SCAN+rVV10 by our DFT code.", "known_error": "It was within 1.5 GPa of VASP's in 19 films. It depends on the quench, and isn't a prediction of a deposited film's stress.", "gpa": -0.9}, "thermal_conductivity": {"method": "Calculated by the harmonic theory of Allen and Feldman, in r²SCAN+rVV10 without spin, by our plane-wave PAW DFT code. That relaxed the cell's atoms again at its volume, to 0.003 eV/Å, and found its force constants by perturbation theory, at 500 eV and the k-point (¼, ¼, ¼). They were interpolated to 4×4×4 wavevectors. The long-ranged forces of the Born charges are left out in this cell, where the filled and empty levels at that k-point, which may be a defect's, lie within 0.5 eV, and the levels there are smeared by 0.05 eV. A mode's diffusivity sums its couplings to the others by the heat flux, and we gave that sum's delta function a Gaussian's standard deviation of 1.1 meV, which is four spacings of the lower half of the modes. The modes have Bose–Einstein statistics, and the structure is frozen at every temperature. Anharmonicity, the long free paths of sound waves, any electrons' heat and a film's interfaces are left out.", "known_error": "It failed its check, and can read far too low. For 17 films of silicon nitride, silicon and carbon at room temperature, it gave a median 0.7 of the measured value, and 0.4 to 1.0 for eight in ten. It told them apart no better than one constant does. Hydrogenated silicon came out at a third of the measured value, and a bulk diamond-like carbon at under a tenth. Three carbon films read 0.8 to 1.5 at room temperature, and 0.4 to 0.9 at 100 K.", "cautions": ["Some of these results are doubtful; see the notes after them."], "at_300_k_w_per_m_k": 0.666, "along_x_y_and_z_at_300_k_w_per_m_k": [0.672, 0.68, 0.647], "by_temperature_w_per_m_k": {"100 K": 0.387, "150 K": 0.517, "200 K": 0.593, "250 K": 0.638, "300 K": 0.666, "400 K": 0.698, "500 K": 0.714, "600 K": 0.724}, "notes_on_the_results": {"cautions": ["In this cell, halving or doubling the Gaussian changes the value at 100 K by 14%."]}}, "run_times": ["r²SCAN+rVV10 relaxation, perturbation theory and Allen–Feldman sums in our DFT code (108 atoms): 1,686 s on 16 vCPUs (AMD EPYC)."]}